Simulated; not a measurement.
{"formula": "ZrNiGe", "space_group": "Pnma", "property": "shifts of the vibrations at Γ with pressure", "method": {"name": "harmonic modes at Γ, from force constants by perturbation theory in r²SCAN, in cells with 2% less and more volume, with the shape and atoms relaxed", "program": "The DFT code, with our own scripts for the modes and their slopes", "known_error": "In our only test on a metal, Sb, the slope was nearly twice the measured one, while in 14 insulators without moments, half of 62 measured slopes, all under 10 cm⁻¹ per GPa, were met within 0.4."}, "notes": ["A Grüneisen parameter is −d ln ν/d ln V, and a slope is that times the frequency over the bulk modulus, both at zero pressure and 0 K.", "In our tests, two codes' Grüneisen parameters differed by up to 0.15 for lines above 170 cm⁻¹, and mostly by up to 0.4 for those from 90 to 150, and none under 90 was compared. For a line near 90 cm⁻¹ that pressure softens fast, they were −5.9 and −4.4.", "In our tests on 20 non-magnetic metals in r²SCAN, 1.5 times the k-points along each axis changed the highest line's Grüneisen parameter by 3% or less in 18, and by 10 and 14% in the other two.", "The k-points can move a metal's low modes far: in our tests a denser mesh raised one by half in one metal, and made a large imaginary one real in another."], "caution": "Some of these results are doubtful; see the notes after them.", "values": {"highest_mode_slope_cm-1_per_GPa": 3.2, "highest_mode_gruneisen_parameter": 1.86, "least_gruneisen_parameter_of_modes_from_50_cm-1": 1.1, "modes": [{"frequency_cm-1": 106, "symmetry": "B1g", "allowed_in": "Raman", "gruneisen_parameter": 1.8, "slope_cm-1_per_GPa": 1.1, "kinetic_energy_and_motion": "Ge 39%, Zr 38%, Ni 23%"}, {"frequency_cm-1": 112, "symmetry": "Ag", "allowed_in": "Raman", "gruneisen_parameter": 1.1, "slope_cm-1_per_GPa": 0.8, "kinetic_energy_and_motion": "Ge 42%, Zr 32%, Ni 25%"}, {"frequency_cm-1": 119, "symmetry": "Ag", "allowed_in": "Raman", "gruneisen_parameter": 1.4, "slope_cm-1_per_GPa": 1.0, "kinetic_energy_and_motion": "Ge 43%, Zr 37%, Ni 20%"}, {"frequency_cm-1": 125, "symmetry": "Au", "allowed_in": "neither Raman nor infrared", "gruneisen_parameter": 2.1, "slope_cm-1_per_GPa": 1.6, "kinetic_energy_and_motion": "Ni 65%, Ge 25%"}, {"frequency_cm-1": 130, "symmetry": "B3u", "allowed_in": "infrared", "gruneisen_parameter": 1.8, "slope_cm-1_per_GPa": 1.5, "kinetic_energy_and_motion": "Zr 48%, Ni 37%, Ge 16%"}, {"frequency_cm-1": 130, "symmetry": "B1u", "allowed_in": "infrared", "gruneisen_parameter": 1.5, "slope_cm-1_per_GPa": 1.2, "kinetic_energy_and_motion": "Ni 50%, Ge 35%"}, {"frequency_cm-1": 136, "symmetry": "B2g", "allowed_in": "Raman", "gruneisen_parameter": 1.7, "slope_cm-1_per_GPa": 1.4, "kinetic_energy_and_motion": "Ge 36%, Ni 35%, Zr 30%"}, {"frequency_cm-1": 137, "symmetry": "B3g", "allowed_in": "Raman", "gruneisen_parameter": 1.9, "slope_cm-1_per_GPa": 1.6, "kinetic_energy_and_motion": "Ni 66%, Ge 34%"}, {"frequency_cm-1": 151, "symmetry": "B2g", "allowed_in": "Raman", "gruneisen_parameter": 1.7, "slope_cm-1_per_GPa": 1.6, "kinetic_energy_and_motion": "Ni 50%, Ge 31%, Zr 19%; stretches Ni–Ge"}, {"frequency_cm-1": 167, "symmetry": "B1g", "allowed_in": "Raman", "gruneisen_parameter": 1.9, "slope_cm-1_per_GPa": 2.0, "kinetic_energy_and_motion": "Ni 59%, Zr 41%"}, {"frequency_cm-1": 168, "symmetry": "Ag", "allowed_in": "Raman", "gruneisen_parameter": 2.2, "slope_cm-1_per_GPa": 2.3, "kinetic_energy_and_motion": "Zr 52%, Ni 48%"}, {"frequency_cm-1": 172, "symmetry": "Au", "allowed_in": "neither Raman nor infrared", "gruneisen_parameter": 1.77, "slope_cm-1_per_GPa": 1.9, "kinetic_energy_and_motion": "Zr 88%"}, {"frequency_cm-1": 173, "symmetry": "B3u", "allowed_in": "infrared", "gruneisen_parameter": 1.76, "slope_cm-1_per_GPa": 1.9, "kinetic_energy_and_motion": "Zr 49%, Ni 30%, Ge 21%"}, {"frequency_cm-1": 175, "symmetry": "B1u", "allowed_in": "infrared", "gruneisen_parameter": 2.13, "slope_cm-1_per_GPa": 2.3, "kinetic_energy_and_motion": "Ni 60%, Zr 29%"}, {"frequency_cm-1": 179, "symmetry": "B3g", "allowed_in": "Raman", "gruneisen_parameter": 1.91, "slope_cm-1_per_GPa": 2.1, "kinetic_energy_and_motion": "Zr 99%"}, {"frequency_cm-1": 183, "symmetry": "B2u", "allowed_in": "infrared", "gruneisen_parameter": 2.32, "slope_cm-1_per_GPa": 2.6, "kinetic_energy_and_motion": "Ni 57%, Zr 43%"}, {"frequency_cm-1": 186, "symmetry": "Ag", "allowed_in": "Raman", "gruneisen_parameter": 1.83, "slope_cm-1_per_GPa": 2.1, "kinetic_energy_and_motion": "Ni 67%, Zr 25%"}, {"frequency_cm-1": 186, "symmetry": "B3u", "allowed_in": "infrared", "gruneisen_parameter": 2.37, "slope_cm-1_per_GPa": 2.7, "kinetic_energy_and_motion": "Ni 60%, Ge 22%, Zr 18%; stretches Ni–Ge"}, {"frequency_cm-1": 190, "symmetry": "B2g", "allowed_in": "Raman", "gruneisen_parameter": 2.16, "slope_cm-1_per_GPa": 2.5, "kinetic_energy_and_motion": "Ni 89%; stretches Ni–Ge"}, {"frequency_cm-1": 206, "symmetry": "B2g", "allowed_in": "Raman", "gruneisen_parameter": 1.77, "slope_cm-1_per_GPa": 2.2, "kinetic_energy_and_motion": "Zr 92%"}, {"frequency_cm-1": 212, "symmetry": "B3u", "allowed_in": "infrared", "gruneisen_parameter": 2.1, "slope_cm-1_per_GPa": 2.8, "kinetic_energy_and_motion": "Ge 50%, Ni 35%, Zr 15%; stretches Ni–Ge"}, {"frequency_cm-1": 221, "symmetry": "B1u", "allowed_in": "infrared", "gruneisen_parameter": 1.99, "slope_cm-1_per_GPa": 2.7, "kinetic_energy_and_motion": "Zr 53%, Ni 40%; stretches Ni–Ge"}, {"frequency_cm-1": 228, "symmetry": "B2g", "allowed_in": "Raman", "gruneisen_parameter": 1.71, "slope_cm-1_per_GPa": 2.4, "kinetic_energy_and_motion": "Ge 82%, Ni 18%; stretches Ni–Ge"}, {"frequency_cm-1": 232, "symmetry": "B1u", "allowed_in": "infrared", "gruneisen_parameter": 1.72, "slope_cm-1_per_GPa": 2.5, "kinetic_energy_and_motion": "Ge 62%, Zr 34%"}, {"frequency_cm-1": 234, "symmetry": "Ag", "allowed_in": "Raman", "gruneisen_parameter": 2.14, "slope_cm-1_per_GPa": 3.1, "kinetic_energy_and_motion": "Ge 52%, Ni 36%; stretches Ni–Ge"}, {"frequency_cm-1": 246, "symmetry": "B2g", "allowed_in": "Raman", "gruneisen_parameter": 1.93, "slope_cm-1_per_GPa": 2.9, "kinetic_energy_and_motion": "Zr 56%, Ge 41%"}, {"frequency_cm-1": 254, "symmetry": "Au", "allowed_in": "neither Raman nor infrared", "gruneisen_parameter": 1.79, "slope_cm-1_per_GPa": 2.8, "kinetic_energy_and_motion": "Ge 67%, Ni 31%; stretches Ni–Ge"}, {"frequency_cm-1": 257, "symmetry": "B3u", "allowed_in": "infrared", "gruneisen_parameter": 1.59, "slope_cm-1_per_GPa": 2.5, "kinetic_energy_and_motion": "Ge 59%, Zr 29%"}, {"frequency_cm-1": 257, "symmetry": "B1u", "allowed_in": "infrared", "gruneisen_parameter": 1.72, "slope_cm-1_per_GPa": 2.7, "kinetic_energy_and_motion": "Ge 53%, Zr 27%, Ni 20%; stretches Ni–Ge"}, {"frequency_cm-1": 261, "symmetry": "B3g", "allowed_in": "Raman", "gruneisen_parameter": 1.77, "slope_cm-1_per_GPa": 2.9, "kinetic_energy_and_motion": "Ge 66%, Ni 33%; stretches Ni–Ge"}, {"frequency_cm-1": 263, "symmetry": "Ag", "allowed_in": "Raman", "gruneisen_parameter": 1.81, "slope_cm-1_per_GPa": 2.9, "kinetic_energy_and_motion": "Ge 54%, Zr 42%"}, {"frequency_cm-1": 268, "symmetry": "B2u", "allowed_in": "infrared", "gruneisen_parameter": 1.7, "slope_cm-1_per_GPa": 2.8, "kinetic_energy_and_motion": "Ge 67%, Ni 17%, Zr 16%; stretches Ni–Ge"}, {"frequency_cm-1": 280, "symmetry": "B1g", "allowed_in": "Raman", "gruneisen_parameter": 1.86, "slope_cm-1_per_GPa": 3.2, "kinetic_energy_and_motion": "Ge 60%, Zr 21%, Ni 19%; stretches Ni–Ge"}], "bulk_modulus_GPa": 162, "percent_change_of_axes_for_1_percent_of_volume": {"a": 0.37, "b": 0.31, "c": 0.32}}, "structure": {"cell": {"a": 6.56, "b": 3.879, "c": 7.328}, "sites": [["Zr", "4c", 0.0165, 0.25, 0.1914], ["Ni", "4c", 0.1395, 0.25, 0.5625], ["Ge", "4c", 0.2676, 0.25, 0.8873]], "relaxed_in": "r²SCAN", "starting_structure": "a calculated one from the Materials Project"}, "ground_state": {"method": "r²SCAN", "program": "dft", "energy_above_hull_meV_per_atom": 33, "magnetic_order": "none"}, "notes_on_the_results": {"notes": ["If it's really a metal, free electrons largely hide the infrared lines.", "A separate calculation of its harmonic spectrum, by frozen waves, found no imaginary mode at its own wavevectors.", "The remaining notes are on the crystal's structure and ground state.", "The crystal lies 33 meV per atom above another structure of this formula, one built by analogy with a form of ZrNiSn, in space group F-43m."]}, "run_times": {"this_property": ["r²SCAN relaxation in a fixed cell, 6 runs (12 atoms, 480 k-points): from 9 s (1 step) to 24 s (2 steps) on 16 vCPUs, summing to 95 s.", "r²SCAN DFPT Γ-point phonons with their ground state, 3 runs (12 atoms, 480 k-points): 22 to 52 min each on 16 vCPUs, summing to 2.1 h.", "Together these used 34 vCPU-hours."]}}